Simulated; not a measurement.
{"formula": "YScPt2Ga2", "space_group": "P-3m1", "property": "electron–phonon coupling and superconductivity", "method": {"name": "Harmonic phonons and their coupling to the electrons by linear response in r²SCAN, without spin–orbit coupling, and then the isotropic Eliashberg equations, with an assumed μ* of 0.13, the conventional value (arXiv:cond-mat/9604124), which we take at the phonons' root mean square energy", "program": "dft", "known_error": "In our tests on 39 superconductors it gave 0.3 to 5.5 times the measured transition temperature, and typically 1.3 times, on 20 its λ was typically 1.5 times the value inferred from experiment, and a few metals that hardly superconduct, or don't, got transitions of up to 12 K."}, "notes": ["The mesh of phonons stands for a supercell 17 Å wide. The electrons' smearing of 0.4 eV, with which the phonons were calculated, can hide a weak charge-density wave. For the sums over the Fermi surface, the phonons and their coupling were interpolated onto a much denser mesh.", "Spin–orbit coupling is left out, which may matter with Pt.", "Our own script gets the gap at 0 K, which is Δ and not 2Δ, from the isotropic transition by Mitrović's fit, the coherence length from that gap, and the penetration depth from λ and the plasma energy, as means over directions for a crystal without defects."], "structure": {"cell": {"a": 4.396, "c": 6.639}, "sites": [["Y", "1a", 0, 0, 0], ["Sc", "1b", 0, 0, 0.5], ["Pt", "2d", "1/3", "2/3", 0.2801], ["Ga", "2d", "1/3", "2/3", 0.7156]], "relaxed_in": "r²SCAN", "starting_structure": "a calculated one from the Alexandria database"}, "values": {"electron_phonon_coupling_lambda": 0.59, "lambda_by_the_element_that_moves": {"Y": 0.1, "Sc": 0.05, "Pt": 0.24, "Ga": 0.19}, "three_lowest_branches_share_of_lambda_percent": 52, "most_strongly_coupled_share_of_the_zone_that_gives_half_of_lambda_percent": 41, "superconducting_temperature_K": 1.2, "superconducting_temperature_at_other_mu_star_K": {"0.10": 1.8, "0.16": 0.75}, "superconducting_temperature_anisotropic_K": 1.3, "superconducting_temperature_by_mcmillans_formula_K": 1.4, "superconducting_temperature_by_allen_and_dynes_formula_K": 1.5, "superconducting_gap_meV": 0.19, "gap_spread_percent": 43, "london_penetration_depth_nm": 49, "coherence_length_nm": 450, "sommerfeld_coefficient_with_phonon_enhancement_mJ_per_K2_per_mol_of_formula_units": 10, "states_of_both_spins_at_fermi_level_per_eV_per_atom": 0.45, "plasma_energy_eV": 5.1, "root_mean_square_fermi_speed_1e6_m_per_s": 0.63, "coupling_weighted_logarithmic_mean_phonon_energy_meV": 8.5, "coupling_weighted_root_mean_square_phonon_energy_meV": 13, "lambda_times_mean_square_phonon_energy_meV2": 95, "phonon_energy_below_which_half_of_lambda_lies_meV": 8.3, "highest_phonon_energy_meV": 33}, "ground_state": {"method": "r²SCAN", "program": "dft", "energy_above_hull_meV_per_atom": 13, "magnetic_order": "none"}, "notes_on_the_results": {"notes": ["The anisotropic transition temperature is from equations that let the gap vary over the Fermi surface, and follow the density of states away from the Fermi level. At a quarter of that temperature, the middle 90% of the states at the Fermi level have gaps of 0.15 to 0.23 meV, a spread of 43% of their mean.", "With an eighth of the points on the mesh for the Fermi surface, λ comes out within 1%, and the transition within 0.1 K. The full mesh's density of states is within 3% of the converged one. There were 2 runs, in which the phonons' mesh, the k-points and the Fermi surface's mesh stood for supercells of the following widths. At 13, 40 and 106 Å, the softest phonons depended much on their interpolation, and λ was 0.60. The run at 17, 33 and 100 Å gave this result. At q = (0.5, 0, 0.5) in the reciprocal axes of the cell that is given, where a distortion would double the primitive cell, the phonons are merely interpolated, so an instability there could be missed."]}, "run_times": {"this_property": ["r²SCAN single point, 2 runs (6 atoms): 7 s (108 k-points) and 19 s (972 k-points) on 4 vCPUs (Intel Xeon).", "r²SCAN relaxation (6 atoms, 450 k-points, 3 steps): 11 s on 4 vCPUs (Intel Xeon).", "r²SCAN DFPT electron–phonon coupling with its ground state, Boltzmann resistivity and Eliashberg equations, 2 runs (6 atoms): 13 min (486 k-points, 18-point q-mesh, 9,216-point fine k- and q-mesh) and 53 min (288 k-points, 36-point q-mesh, 7,776-point fine k- and q-mesh) on 60 vCPUs (Intel Xeon).", "Together these used 66 vCPU-hours."]}}